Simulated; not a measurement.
{"formula": "CdSiP2", "space_group": "I-42d", "property": "lattice thermal conductivity", "of": {"temperature_K": 600}, "method": {"name": "the phonons' Boltzmann equation with three-phonon, four-phonon and isotope scattering, and wave-like tunnelling between branches, on forces from r²SCAN", "program": "The DFT code, phono3py 4.13 and FourPhonon 1.3, with our own scripts for the force constants", "known_error": "In our test of r²SCAN near 300 K on 44 crystals that are bonded in three dimensions, it lay typically 13% above single crystals' measured values and 50% above polycrystals', and one in ten was off by a factor of 2."}, "notes": ["The crystal is taken as perfectly ordered, and any mixing of its elements on one kind of site, as in a solid solution, would usually lower the conductivity, and greatly if their masses differ widely.", "The conductivity is a mean over directions, for the perfect lattice as it is at 0 K, whether or not that survives to this temperature.", "The force constants were fitted to the forces in 140 randomly displaced supercells, with Born charges found by perturbation theory with r²SCAN.", "The strongest bonds set the cubic forces' share, which says little of a loosely held atom.", "The carriers' medians are weighted by the heat that each mode carries, and that of the free path needn't be the product of the other two. These medians follow whichever modes still carry the heat, so more scattering can raise them.", "Branches are counted from the lowest at each wavevector.", "The phonons' mesh has 1,210 wavevectors, and a listed mode's share of the heat is that of all its equivalent wavevectors together. The modes nearest Γ also stand for the longer waves that the mesh misses, so their shares, and those of the lowest frequencies, depend on the mesh. The four-phonon rates are sampled at random, so the lifetime and share of a mode that is scattered mostly that way can be far off.", "Tunnelling between branches is in the conductivity, and is left out of the shares of the heat and of the medians. Tunnelling isn't calculated again for any figure in grains, with one isotope or without four-phonon scattering.", "The grains' walls are taken to scatter every phonon.", "Wavevectors q are in the reciprocal axes of the conventional cell.", "The remaining notes are on the crystal's structure and ground state.", "The gap in r²SCAN is typically 20 to 30% too narrow, by our tests."], "values": {"conductivity_W_per_m_K": 5.5, "conductivity_by_axis_W_per_m_K": {"a": 5.6, "b": 5.6, "c": 5.3}, "isotopically_pure_conductivity_W_per_m_K": 5.6, "conductivity_in_100_nm_grains_W_per_m_K": 2.4, "lattice_thermal_diffusivity_mm2_per_s": 2.9, "isochoric_heat_capacity_MJ_per_m3_K": 1.87, "heat_carriers": {"median_free_path_nm": 160, "median_speed_km_per_s": 2.8, "median_lifetime_ps": 47, "percent_of_heat_capacity_that_carries_half_the_heat": 0.27}, "frequency_below_which_heat_is_carried_cm-1": {"50%": 37, "90%": 87}, "percent_of_heat_by_frequency_cm-1": {"0 to 20": 9, "20 to 40": 44, "40 to 60": 30, "60 to 80": 5, "80 to 100": 4, "100 to 120": 0, "120 to 140": 1, "140 to 160": 1, "160 to 180": 1, "180 to 200": 2, "over 200": 4}, "percent_of_heat_by_branch": {"1": 33, "2": 29, "3": 25, "4": 1, "5": 3, "6": 2, "7 to 24": 8}, "modes_that_carry_the_most_heat": [{"branch": 3, "at": "q = (1/11, 0, 0)", "equivalent_wavevectors": 4, "frequency_cm-1": 30, "speed_km_per_s": 5.5, "lifetime_ps": 110, "percent_of_heat": 8.5}, {"branch": 2, "at": "q = (1/11, 0, 0)", "equivalent_wavevectors": 4, "frequency_cm-1": 20, "speed_km_per_s": 3.5, "lifetime_ps": 200, "percent_of_heat": 6.1}, {"branch": 3, "at": "q = (1/11, 0, 1/5)", "equivalent_wavevectors": 8, "frequency_cm-1": 47, "speed_km_per_s": 4.9, "lifetime_ps": 44, "percent_of_heat": 5.1}, {"branch": 1, "at": "q = (1/11, 0, 1/5)", "equivalent_wavevectors": 8, "frequency_cm-1": 21, "speed_km_per_s": 2.5, "lifetime_ps": 150, "percent_of_heat": 4.4}, {"branch": 3, "at": "q = (0, 0, 1/5)", "equivalent_wavevectors": 2, "frequency_cm-1": 32, "speed_km_per_s": 4.8, "lifetime_ps": 110, "percent_of_heat": 4.1}, {"branch": 1, "at": "q = (1/11, 0, 0)", "equivalent_wavevectors": 4, "frequency_cm-1": 18, "speed_km_per_s": 3.4, "lifetime_ps": 110, "percent_of_heat": 3.2}, {"branch": 1, "at": "q = (1/11, 1/11, 0)", "equivalent_wavevectors": 4, "frequency_cm-1": 21, "speed_km_per_s": 2.7, "lifetime_ps": 180, "percent_of_heat": 3.1}, {"branch": 3, "at": "q = (1/11, 1/11, 0)", "equivalent_wavevectors": 4, "frequency_cm-1": 44, "speed_km_per_s": 5.4, "lifetime_ps": 44, "percent_of_heat": 2.9}], "heat_capacity_weighted_anharmonic_linewidth_percent_of_frequency": 1.8, "cubic_forces_at_classical_thermal_displacements_percent_of_harmonic": 24, "four_phonon_percent_of_heat_carrying_phonons_scattering": 20, "tunnelling_percent_of_conductivity": 3}, "structure": {"cell": {"a": 5.696, "c": 10.476}, "sites": [["Cd", "4a", 0, 0, 0], ["Si", "4b", 0, 0, 0.5], ["P", "8d", 0.2963, 0.25, 0.125]], "relaxed_in": "r²SCAN", "starting_structure": "a calculated one from the Open Quantum Materials Database"}, "ground_state": {"method": "r²SCAN", "program": "dft", "energy_above_hull_meV_per_atom": 0, "magnetic_order": "none"}, "notes_on_the_results": {"notes": ["The conductivity would be 26% higher without four-phonon scattering, and unchanged in the relaxation-time approximation.", "Our own correction for the longest sound waves, which phono3py's mesh samples poorly, gives 19% of the conductivity.", "A separate calculation of its harmonic spectrum, by frozen waves, found no imaginary mode at its own wavevectors."]}, "run_times": {"this_property": ["Drawing of randomly displaced supercells: 2 s on 4 vCPUs (AMD EPYC).", "r²SCAN single point, 68 runs: from 6 s (24 atoms, 32 k-points) to 38 s (40 atoms, 9 k-points) on 16 vCPUs, summing to 16 min.", "r²SCAN single point, 76 runs: from 13 s (24 atoms, 12 k-points) to 46 s (32 atoms, 12 k-points) on 4 vCPUs, summing to 36 min.", "r²SCAN DFPT permittivity and Born charges with their ground state (8 atoms, 5×5×5 k-mesh, 6×6×6 k-mesh for the field's response in a reduced basis): 2.0 min on 16 vCPUs (Intel Xeon).", "phono3py and FourPhonon, phonon Boltzmann transport with three-phonon scattering and randomly sampled four-phonon processes, after a fit of force constants to given forces (8 atoms, 1,210 three-phonon q-points): 2.2 min on 16 vCPUs (Intel Xeon).", "Together these used 7.7 vCPU-hours."]}}